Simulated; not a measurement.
{"film": "amorphous In–Ga–Zn oxide (In:Ga:Zn = 3:1:1)", "defect": "one H in an oxygen vacancy", "method": "Plane-wave PAW DFT in VASP 6.6.1, with the potentials In_d, Ga_d_GW, Zn, O and H, at 450 eV, in a periodic amorphous cell of about 72 metal atoms, made self-consistent at the one k-point (¼, ¼, ¼). Each run begins with a rough one in PBEsol, which in a charged cell gives a BRMIX warning, as it starts from neutral atoms. Every run is a single point at a structure that r²SCAN relaxed in our DFT code, in a cell that a learned potential had quenched. A defect's structure is a minimum from a search about one site. It needn't be the lowest there, nor its charge the stable one. The cell has one defect for about 100 O, and a uniform background cancels any charge. Its O are matched to the perfect film's by the least movement, which also names any vacant site, and a distance from the defect is from the nearest of that site and its H. r²SCAN and LAK are meta-GGAs, and HSE06 is a screened hybrid. A shift is a core electron's binding energy, as XPS sees it, less its element's mean in the perfect cell. An initial-state shift has no hole, and is that of the depth of r²SCAN's 1s level, for the metals too. A shift with the hole comes from the cost in total energy of taking an electron from one atom's O 1s, In 3d, Ga 2p or Zn 2p shell and out of the cell, while the valence electrons relax, without spin, and the atoms and the other core electrons are held. That cost less the 1s level's depth is set against its mean over eight O, or two atoms of that metal, drawn at random from the perfect cell, and the difference is added to the initial-state shift. A defect's cell is aligned with the perfect one on the levels of the half of the atoms that lie furthest from the defect. The atoms described are any hydroxyl's O, the nearest metal to any H on metal and, where electrons are trapped, the nearby metal or pair of metals whose spheres gain most s electrons in r²SCAN. Beside an H, those must also match the metals that hold the electrons in our DFT code. If that leaves no O or no metal, the most changed one is added, which is that within 4 Å whose 1s level the defect moves most, up or down. In, Ga and Zn count as bonded to O within 2.65, 2.35 and 2.5 Å, and to H within 2.45, 2.2 and 2.25, and H to O within 1.3.", "film's_making": "The film is modelled by 8 cubic, periodic and stoichiometric cells of 168 atoms, with no surface and no hydrogen of their own. A learned potential cooled each from a melt, at 10 K/ps from 1,900 to 700 K, at no pressure. r²SCAN relaxed the cells to zero pressure, though a cube keeps a shear stress of about 1 GPa, and aged them: it put a vacancy (neutral, and +2) or a proton at each O, or a hydride beside each metal atom, relaxed, undid that and relaxed again, and kept any form that was over 0.04 eV lower with no O–O or metal–metal bond. A wider search can still find lower ones. A sputtered or ALD film isn't made so, and its structure may differ.", "known_errors": "An initial-state shift can have the wrong sign beside a defect: in our first 450 or so defects, r²SCAN's hole added 0.4 to 1.0 eV at a hydroxyl, and took 0.3 to 1.0 eV from a metal with trapped electrons, 0.2 ± 0.1 from a hydride's metal and 0.1 ± 0.2 from an O beside a vacancy. Beside a charged defect that was alone, with no free carriers, the shifts would be roughly 0.2 eV higher for each positive charge and lower for each negative one, which can be 100% of them, and that isn't added. The few drawn atoms leave the zero of the shifts with a hole unsure by about 0.04 eV, or 8% of a shift of 0.5 eV. In five defects' cells, a cutoff of 600 eV or four k-points moved r²SCAN's shifts by at most 0.01 eV, or 2% of their mean size. Between gases, such shifts were within about 5% of those of PySCF with all electrons, though each metal had only two or three gases. No larger cell was tried, and no second code has repeated a film.", "lab_check": "Against hydroxyls' measured O 1s shifts in eight crystalline hydroxides and oxyhydroxides, r²SCAN's were 14% (0.16 eV) off on average, mostly too small, which passes our bar of 25%. LAK's and HSE06's were 12% off. In amorphous InGaZnO₄, ZnGa₂O₄ and ZnAl₂O₄, seven separations of O 1s from a metal's line, less the same in that metal's own oxide, were 92% (0.23 eV) off in r²SCAN, which misses that bar, though the sources themselves scatter by 0.1 to 0.3 eV. The shifts of metal–metal bonds in GaSe and InSe had the right sign and were 33% too small, but are too few for a test. No shift at a vacancy or a hydride was checked.", "series": "XPS shifts: single H atoms in oxygen vacancies in amorphous In–Ga–Zn oxide (In:Ga:Zn = 3:1:1)", "cell": {"name": "cell 2, site 106", "atoms_with_no_defect": "In42 Ga14 Zn14 O98", "side_Å": 12.91, "film's_density_g/cm³": 6.27}, "charge": "−1", "hydrogen_is": "H on metal", "metals_about_the_vacant_site_in_the_perfect_film": "In3", "atoms_within_4_Å_of_the_defect_or_described_below,_by_their_numbers_in_this_cell,_xyz_in_Å": "the vacant site: 1.18 -1.26 -2.18; H 167: 0.00 0.00 0.00; In 13: -0.10 -2.02 -2.76; In 29: 1.92 -2.11 -0.75; In 17: -1.39 1.08 -0.60; Ga 53: 1.42 1.46 0.17; In 37: -0.64 -0.74 1.87; In 33: 1.29 0.83 -3.09; O 154: 0.53 1.42 1.79; O 98: 0.49 1.80 -1.48; O 71: 0.19 -2.32 0.62; O 110: 2.46 -0.05 0.22; O 145: -2.35 -0.28 0.73; O 153: -0.60 -0.22 -3.86; O 94: -1.86 -0.93 -1.82; O 164: 0.91 -2.77 -4.54; O 83: 2.45 -0.12 -4.43; O 99: 3.91 -1.72 -1.53; O 163: 2.54 -4.08 -1.65; In 9: 4.15 -0.66 -3.35; O 162: 3.39 1.13 -2.20; O 142: -1.44 3.02 0.63; O 119: -0.75 -4.19 -2.21; O 111: 1.11 -1.46 3.05; Ga 44: -3.00 -1.88 -0.65; Zn 63: -0.61 -3.82 -0.32; In 31: 2.85 -0.77 2.18; In 35: 2.41 -4.13 -4.15; Ga 45: -0.15 3.07 2.18; O 102: -2.29 1.85 -2.38; O 166: 2.08 3.16 -0.01; O 86: 3.89 -2.45 -4.77", "about_this_form": ["In r²SCAN this form's highest filled level lies over the conduction edge or within 0.3 eV of it, so in a larger cell the band may take its electrons.", "Its H is bonded as at charge +1, and metals nearby trap the two further electrons. Except in Ga-rich films with no In, such forms nearly always lie over their site's form at +1 in HSE06, even with the Fermi level at the conduction edge."], "atoms": [{"line": "O 1s of atom 154", "is": "the most changed O within 4 Å", "neighbours_(and_how_many_O_each_metal_has)": "Ga at 1.82 Å (5 O), Ga at 1.85 Å (4 O), In at 2.47 Å (6 O)", "from_the_defect_Å": 2.35, "in_the_perfect_film": "Ga at 1.87 Å (4 O), Ga at 1.90 Å (5 O), In at 2.36 Å (6 O), In at 2.56 Å (5 O)", "moved_from_there_Å": 0.43, "initial-state_shift_in_r²SCAN_eV": -0.29, "of_which_the_change_from_the_perfect_film_eV": -0.65, "shift_with_the_hole_eV": {"r²SCAN": -0.12, "LAK": -0.12, "HSE06": -0.15}}, {"line": "In 3d of atom 17", "is": "the nearest metal to an H on metal", "neighbours": "O at 2.13, 2.13, 2.20, 2.30 and 2.40 Å; H at 1.86 Å; nearest metal Ga at 2.93 Å", "from_the_defect_Å": 1.86, "in_the_perfect_film": "O at 2.03, 2.08, 2.13, 2.17 and 2.56 Å; nearest metal Ga at 3.05 Å", "moved_from_there_Å": 0.33, "initial-state_shift_in_r²SCAN_eV": 0.3, "of_which_the_change_from_the_perfect_film_eV": -0.15, "shift_with_the_hole_eV": {"r²SCAN": 0.11, "LAK": 0.14, "HSE06": 0.08}}, {"line": "In 3d of atom 13", "is": "a metal with a share of the trapped electrons", "neighbours": "O at 2.16, 2.17, 2.28 and 2.33 Å; nearest metal In at 2.86 Å", "from_the_defect_Å": 1.6, "in_the_perfect_film": "O at 2.06, 2.13, 2.15, 2.19, 2.20 and 2.31 Å; nearest metal Ga at 3.02 Å", "moved_from_there_Å": 0.49, "s_electrons_gained_in_r²SCAN": 0.14, "initial-state_shift_in_r²SCAN_eV": 0.36, "of_which_the_change_from_the_perfect_film_eV": 0.77, "shift_with_the_hole_eV": {"r²SCAN": -0.22, "LAK": -0.2, "HSE06": -0.27}}, {"line": "In 3d of atom 29", "is": "a metal with a share of the trapped electrons", "neighbours": "O at 2.17, 2.22, 2.26, 2.29 and 2.34 Å; nearest metal In at 2.86 Å", "from_the_defect_Å": 1.82, "in_the_perfect_film": "O at 2.03, 2.15, 2.18, 2.21, 2.22 and 2.29 Å; nearest metal Zn at 3.10 Å", "moved_from_there_Å": 0.23, "s_electrons_gained_in_r²SCAN": 0.08, "initial-state_shift_in_r²SCAN_eV": 0.17, "of_which_the_change_from_the_perfect_film_eV": 0.6, "shift_with_the_hole_eV": {"r²SCAN": -0.35, "LAK": -0.36, "HSE06": -0.41}}], "other_atoms_within_4_Å": {"columns": "the atom (and its neighbours), its distance from the defect in Å, its initial-state shift in r²SCAN, and the change in that from the perfect film, in eV", "rows": ["Ga 53 (4 O and 1 H, was 4 O) 2.04 -0.03 -0.15", "In 37 (6 O and 1 H, was 6 O) 2.11 -0.22 -0.01", "In 33 (5 O, was 6 O) 2.28 0.25 0.67", "O 98 (In2GaZn) 2.38 0.32 -0.09", "O 71 (In2Zn2) 2.41 -0.52 -0.27", "O 110 (In3Ga) 2.47 0.36 -0.05", "O 145 (In2GaZn, was In2Zn) 2.47 -0.15 -0.19", "O 153 (In3Ga) 2.66 0.03 0.23", "O 94 (In2Ga2, was InGa2) 2.76 0.01 0.19", "O 164 (In2Ga) 2.81 0.18 0.14", "O 83 (In3) 2.82 -0.42 0.25", "O 99 (In4) 2.84 -0.14 0.08", "O 163 (In4) 3.18 -0.16 -0.07", "In 9 (6 O) 3.25 -0.17 -0.03", "O 162 (In3Zn) 3.26 -0.17 0.16", "O 142 (InGaZn2) 3.40 0.33 -0.07", "O 119 (In3Zn) 3.50 0.33 -0.14", "O 111 (In2GaZn) 3.56 0.27 -0.16", "Ga 44 (5 O, was 4 O) 3.60 -0.18 0.04", "Zn 63 (4 O) 3.64 0.21 -0.06", "In 31 (5 O) 3.67 0.11 -0.07", "In 35 (6 O) 3.69 -0.03 0.03", "Ga 45 (5 O) 3.77 -0.05 -0.29", "O 102 (In2GaZn) 3.78 0.62 -0.02", "O 166 (InGaZn) 3.79 -0.07 -0.31", "O 86 (In4) 3.93 0.04 0.01"]}, "initial-state_shifts_in_r²SCAN_of_the_cell's_97_O": {"mean_change_from_the_perfect_film_of_the_18_within_4_Å_eV": -0.05, "greatest_eV": {"here": 0.87, "at_the_same_sites_in_the_perfect_film": 0.88}, "number_over_+0.8_eV": {"here": 1, "at_the_same_sites_in_the_perfect_film": 1}}, "rough_addition_to_the_shifts_beside_the_defect_if_it_were_alone,_with_no_background_or_free_carriers,_as_a_point_charge_in_the_film's_calculated_static_permittivity_eV": -0.19, "mean_seconds_for_one_hole_on_16_vCPUs,_with_the_last_two_starting_from_r²SCAN's_orbitals": {"the start in PBEsol": 264, "r²SCAN": 447, "LAK": 620, "HSE06": 2790}, "run_times": ["r²SCAN ground state, with core levels and field gradients, in VASP, 2 runs (168 atoms): 481 to 664 s each on 16 vCPUs (AMD EPYC, Intel Xeon).", "single points with a core hole in r²SCAN, then LAK, then HSE06, in VASP, 4 runs (168 atoms): 2,864 to 5,206 s each on 16 vCPUs (AMD EPYC, Intel Xeon).", "LAK ground state, with core levels and field gradients, in VASP (168 atoms): 945 s on 16 vCPUs (AMD EPYC).", "HSE06 ground state, with core levels and field gradients, in VASP (168 atoms): 4,068 s on 16 vCPUs (Intel Xeon)."]}